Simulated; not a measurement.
{"formula": "Ba2InNbO6", "space_group": "Fm-3m", "property": "core-level shift in X-ray photoemission", "of": {"line": "O 1s", "reference": "IrO₂, in space group 136"}, "method": {"name": "r²SCAN without spin–orbit coupling, with a core electron taken out of one atom in a supercell of 40 atoms, and the valence electrons relaxed (ΔSCF). Our own script subtracts the reference crystal's result", "program": "VASP 6.6.1, with our DFT code and pydefect 0.10.1 for a charged supercell's images", "known_error": "In our tests on 16 lines of oxides with a gap, 11 shifts were 0.4 to 1.5 eV above the measured ones, by 1.1 on average, and the others, which were Ti's and those of the narrow-gap Bi₂O₂Se, were up to 0.8 below them."}, "notes": ["The hole leaves the supercell charged. The screening part includes a correction of +0.54 eV for its periodic images, with the electrons' permittivity of 4.5 that our DFT code gives in r²SCAN.", "Counted from the valence band's top, as the known error's measurements of such crystals are too, a shift tells as much of that top as of the atom's charge. Counted from the Fermi level, as most spectra are, the line would lie higher by up to that top's real distance from the conduction band. The top is r²SCAN's, whose error differs between kinds of state, so a small shift between two crystals with unlike tops may be the functional's.", "A positive shift is a higher binding energy than the reference's. The initial-state part is from the level's depth in the ground state, and the screening part is positive where the hole is screened less well than in the reference. Satellites, vibrations and surfaces are left out.", "The level's depth is from the crystal's own cell, and the screening part from two runs of the supercell with the same settings, with the hole and without. There the hole's atom is a species of its own, and the others may have softer PAW files.", "The reference was calculated at its measured structure.", "The remaining notes are on the crystal's structure and ground state.", "In a wide-gap oxide of Ti, V, Nb, Ta, Mo or W, the gap in r²SCAN is typically 0 to 15% below the measured edge of absorption, by our tests."], "values": {"binding_energy_from_the_valence_band_top_eV": 527.6, "binding_energy_shift_eV": -2.4, "initial_state_part_eV": -3.66, "screening_part_eV": 1.26, "counted_from": "the valence band's top", "reference_counted_from": "the Fermi level"}, "structure": {"cell": {"a": 8.307}, "sites": [["Ba", "8c", 0.25, 0.25, 0.25], ["In", "4a", 0, 0, 0], ["Nb", "4b", 0.5, 0.5, 0.5], ["O", "24e", 0.2603, 0, 0]], "relaxed_in": "r²SCAN", "starting_structure": "a calculated one from the Materials Project"}, "ground_state": {"method": "r²SCAN", "program": "our DFT code", "energy_above_hull_meV_per_atom": 0, "magnetic_order": "none"}, "run_times": {"this_property": ["Our DFT code, r²SCAN DFPT permittivity and Born charges with their ground state (10 atoms, 4×4×4 k-mesh, 4×4×4 k-mesh for the density and further k-points of its own for the field's response): 6 s on 4 vCPUs (AMD EPYC).", "pydefect, image-charge correction: 2 s on 4 vCPUs (Intel Xeon).", "Its runs, timed or not, include those on its reference."]}}